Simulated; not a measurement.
{"formula": "Y4C3", "space_group": "I-43d", "property": "shifts of the vibrations at Γ with pressure", "method": {"name": "harmonic modes at Γ, from force constants by perturbation theory in r²SCAN, in cells with 2% less and more volume, with the shape and atoms relaxed", "program": "The DFT code, with our own scripts for the modes and their slopes", "known_error": "In our tests on 14 insulators without moments, half of 62 measured slopes, all under 10 cm⁻¹ per GPa, were met within 0.4, and nine in ten within 1.1."}, "notes": ["A Grüneisen parameter is −d ln ν/d ln V, and a slope is that times the frequency over the bulk modulus, both at zero pressure and 0 K.", "In our tests, two codes' Grüneisen parameters differed by up to 0.15 for lines above 170 cm⁻¹, and mostly by up to 0.4 for those from 90 to 150, and none under 90 was compared. For a line near 90 cm⁻¹ that pressure softens fast, they were −5.9 and −4.4.", "Polar modes are taken at their transverse frequencies.", "The remaining notes are on the crystal's structure and ground state.", "In an intermetallic compound, boride, carbide or silicide of a transition metal, the gap in r²SCAN can be too wide as well as too narrow."], "values": {"highest_mode_slope_cm-1_per_GPa": 3.4, "highest_mode_gruneisen_parameter": 0.52, "least_gruneisen_parameter_of_modes_from_50_cm-1": 0.1, "modes": [{"frequency_cm-1": 73, "symmetry": "T2", "allowed_in": "Raman and infrared", "gruneisen_parameter": 3.8, "slope_cm-1_per_GPa": 3.4, "kinetic_energy_and_motion": "Y 70%, C 30%"}, {"frequency_cm-1": 98, "symmetry": "E", "allowed_in": "Raman", "gruneisen_parameter": 5.4, "slope_cm-1_per_GPa": 6.5, "kinetic_energy_and_motion": "Y 73%, C 27%"}, {"frequency_cm-1": 116, "symmetry": "T1", "allowed_in": "neither Raman nor infrared", "gruneisen_parameter": 0.1, "slope_cm-1_per_GPa": 0.1, "kinetic_energy_and_motion": "Y 97%"}, {"frequency_cm-1": 121, "symmetry": "T2", "allowed_in": "Raman and infrared", "gruneisen_parameter": 0.9, "slope_cm-1_per_GPa": 1.3, "kinetic_energy_and_motion": "Y 95%"}, {"frequency_cm-1": 128, "symmetry": "A1", "allowed_in": "Raman", "gruneisen_parameter": 1.5, "slope_cm-1_per_GPa": 2.4, "kinetic_energy_and_motion": "Y 100%"}, {"frequency_cm-1": 183, "symmetry": "A2", "allowed_in": "neither Raman nor infrared", "gruneisen_parameter": 1.69, "slope_cm-1_per_GPa": 3.8, "kinetic_energy_and_motion": "Y 63%, C 37%"}, {"frequency_cm-1": 186, "symmetry": "T1", "allowed_in": "neither Raman nor infrared", "gruneisen_parameter": 0.71, "slope_cm-1_per_GPa": 1.6, "kinetic_energy_and_motion": "Y 100%"}, {"frequency_cm-1": 237, "symmetry": "E", "allowed_in": "Raman", "gruneisen_parameter": 0.91, "slope_cm-1_per_GPa": 2.6, "kinetic_energy_and_motion": "Y 86%"}, {"frequency_cm-1": 249, "symmetry": "T1", "allowed_in": "neither Raman nor infrared", "gruneisen_parameter": 0.73, "slope_cm-1_per_GPa": 2.2, "kinetic_energy_and_motion": "Y 100%"}, {"frequency_cm-1": 250, "symmetry": "T2", "allowed_in": "Raman and infrared", "gruneisen_parameter": 0.57, "slope_cm-1_per_GPa": 1.8, "kinetic_energy_and_motion": "C 64%, Y 36%"}, {"frequency_cm-1": 300, "symmetry": "A2", "allowed_in": "neither Raman nor infrared", "gruneisen_parameter": 0.51, "slope_cm-1_per_GPa": 1.9, "kinetic_energy_and_motion": "C 63%, Y 37%"}, {"frequency_cm-1": 306, "symmetry": "E", "allowed_in": "Raman", "gruneisen_parameter": 0.53, "slope_cm-1_per_GPa": 2.0, "kinetic_energy_and_motion": "C 59%, Y 41%"}, {"frequency_cm-1": 417, "symmetry": "T2", "allowed_in": "Raman and infrared", "gruneisen_parameter": 0.64, "slope_cm-1_per_GPa": 3.2, "kinetic_energy_and_motion": "C 94%; stretches Y–C"}, {"frequency_cm-1": 435, "symmetry": "T1", "allowed_in": "neither Raman nor infrared", "gruneisen_parameter": 0.88, "slope_cm-1_per_GPa": 4.7, "kinetic_energy_and_motion": "C 97%; stretches Y–C"}, {"frequency_cm-1": 523, "symmetry": "T2", "allowed_in": "Raman and infrared", "gruneisen_parameter": 0.58, "slope_cm-1_per_GPa": 3.7, "kinetic_energy_and_motion": "C 98%; stretches Y–C"}, {"frequency_cm-1": 527, "symmetry": "T1", "allowed_in": "neither Raman nor infrared", "gruneisen_parameter": 0.52, "slope_cm-1_per_GPa": 3.4, "kinetic_energy_and_motion": "C 99%; stretches Y–C"}], "bulk_modulus_GPa": 82}, "structure": {"cell": {"a": 7.879}, "sites": [["Y", "16c", 0.0447, 0.0447, 0.0447], ["C", "12a", 0.375, 0, 0.25]], "relaxed_in": "r²SCAN", "starting_structure": "a calculated one from the Alexandria database"}, "ground_state": {"method": "r²SCAN", "program": "dft", "energy_above_hull_meV_per_atom": 52, "magnetic_order": "none"}, "notes_on_the_results": {"notes": ["A separate calculation of its harmonic spectrum, by frozen waves, found no imaginary mode at its own wavevectors."]}, "run_times": {"this_property": ["r²SCAN relaxation in a fixed cell, 3 runs (14 atoms, 6×6×6 k-mesh): from 8 s to 10 s (both of those: 3 steps) on 16 vCPUs (AMD EPYC), summing to 27 s.", "r²SCAN DFPT Γ-point phonons with their ground state, 3 runs (14 atoms, 6×6×6 k-mesh): 37 to 51 s each on 16 vCPUs (AMD EPYC), summing to 2.2 min.", "Together these used 43 vCPU-minutes."]}}